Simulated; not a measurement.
{"series": "Added Cl atoms in amorphous In–Ga–Zn oxides with In:Zn = 1:1", "what_changes": "Ga's share of the cations, and the rate of cooling where the members' names differ in it", "about": "These values are gathered from the members' own records, and the series may have further members that aren't given here. A pair of members is compared in the methods that have both. The methods disagree on it if two put it in opposite orders, each by more than any stated margin, and it's otherwise too close to tell if one is within that margin. Signs are counted likewise. A percentage is null where the mean size is within the margin. Agreement between methods doesn't show that they're right.", "quantities": [{"quantity": "the mean over sites of the barrier of the lowest hop found at charge −1 (Cl moves to another place), in eV", "methods_and_checks": ["Plane-wave PAW DFT in our DFT code, in periodic amorphous cells of about 72 metal atoms that a learned potential quenched and r²SCAN relaxed. r²SCAN found the structures, and the hybrids are single points there. DD-PBE0 has 1/ε∞ of exact exchange, and HISS is a double range-separated hybrid. Each site is an O that was chosen at random, apart from its cell's others. \"HSE06, relaxed\" is no single point, but has each structure converged again in HSE06. At each charge DFT relaxed starting structures about the site. Where a first round of those gave a form of the wanted sort, with an even number of electrons, a learned potential proposed more. The lowest form of that sort was taken, which needn't be the lowest in the cell. Where hops were searched, it then settled, step by step, into any lower minimum that it reaches with its charge kept, either over less than 0.2 eV or, if that minimum is no hop away, by a way no higher than its lowest hop. The film wasn't annealed about it. Only the ion Cl⁻ was searched, between the film's atoms or in the place of an O that it pushes out. The first starts lay within about 3.5 Å of the chosen O, and were followed wherever they relaxed to. A hop moves the defect by over 1.5 Å, or changes which anions are bonded to each other. It keeps its charge all the way, and in r²SCAN has a barrier back of at least 0.15 eV. Ways on which the charge leaves for a band weren't aimed at, and don't count. A move of under 2.5 Å counts only if the ion both loses a metal and gains one. Changing places with an O was hardly searched. A hop may only cross the void that it's in, and leaving that can take several times as much, so the lowest doesn't show how mobile it is. A hop's barrier is r²SCAN's highest saddle over the start, with no zero-point energy or correction for images. Where it has several, those within 0.1 eV of that one were tested too, and some lower ones, as where its prefactor is large. Its rate adds the waiting time over any of them that lengthens the wait by a quarter or more in some method. An untested one may still be the slowest. A rate is along that one way, and counts no time in any minimum but the start. A hop's end may fall further. A single hop may be undone, so these aren't the activation energies of diffusion. A hop is a site's lowest of its sort in r²SCAN, even where the defect would sooner ionise. A site has no value where none of that sort was converged, and may have none where its search suggests a lower one, so those that have one needn't be typical. Nor has it one in a method in which the hop is shallow, with a filled level at its start or a counted saddle over the conduction edge or within 0.3 eV of it. Of a site's hops that end with the same sort of bonds among anions, only the lowest counts, and none does where a lower way was left unjoined. Two sites that lead to one form and hop count once. The methods share their sites, so they can agree on a difference that is only the sites' scatter. At 14 sites of seven such defects in two compositions, r²SCAN's search was repeated with about twice the starts and paths. Two, of F and Cl in an O's place, found lower starts and hadn't ended. Of the others' 14 lowest barriers, eight stayed within 0.05 eV, and six fell, by 3 to 23%, so a lower hop is often missed. Converged again in cells four times as large, in r²SCAN at the lower cutoff, 13 barriers moved by 0.06 eV (root mean square; 4% of their mean), and one of them by about 20%. Another, which moves 26 atoms, didn't converge there. At the same structures, 94 r²SCAN barriers, none of them O₂'s, differed in VASP by 0.05 eV (root mean square; 4% of their mean), and the oxide ion's by 9%. Against the RPA at the same structures, 131 barriers of F, Cl, N₂ and the oxide ion differed by 8% in r²SCAN, 4% in HSE06, 5% in DD-PBE0 and 14% in HISS (root mean squares, over their mean of 1.3 eV). These defects' prefactors weren't tested, and nor was the harmonic approximation. We know of no measured barrier or rate that is surely this defect's, so these values are unchecked."], "members": [{"member": "In:Ga:Zn = 1:0:1, cooled at 10 K/ps", "note": "Over 6 of 7 sites, with a standard error of about 0.28.", "r²SCAN": 1.43, "HSE06": 1.47, "DD-PBE0": 1.47, "HISS": 1.51, "HSE06, relaxed": 1.47}, {"member": "In:Ga:Zn = 2:1:2, cooled at 10 K/ps", "note": "Over 6 of 7 sites, with a standard error of about 0.16.", "r²SCAN": 1.32, "HSE06": 1.33, "DD-PBE0": 1.34, "HISS": 1.42, "HSE06, relaxed": 1.34}, {"member": "In:Ga:Zn = 1:1:1, cooled at 10 K/ps", "note": "Over 14 of 16 sites, with a standard error of about 0.18.", "r²SCAN": 1.2, "HSE06": 1.21, "DD-PBE0": 1.22, "HISS": 1.27, "HSE06, relaxed": 1.21}, {"member": "In:Ga:Zn = 1:2:1, cooled at 10 K/ps", "note": "Over 8 of 8 sites, with a standard error of about 0.30.", "r²SCAN": 1.12, "HSE06": 1.13, "DD-PBE0": 1.14, "HISS": 1.17, "HSE06, relaxed": 1.13}, {"member": "In:Ga:Zn = 1:4:1, cooled at 10 K/ps", "note": "Over 7 of 8 sites, with a standard error of about 0.23.", "r²SCAN": 1.42, "HSE06": 1.47, "DD-PBE0": 1.51, "HISS": 1.64, "HSE06, relaxed": 1.46}], "agreement": {"margin": 0.42, "all methods": {"on_each_member's_sign": {"agree": 5, "disagree": 0}, "on_each_pair's_order": {"agree": 0, "disagree": 0, "too_close_to_tell": 10}}, "HSE06 against r²SCAN": {"on_each_member's_sign": {"agree": 5, "disagree": 0}, "on_each_pair's_order": {"agree": 0, "disagree": 0, "too_close_to_tell": 10}, "mean_difference": 0.024, "mean_absolute_difference_as_percent_of_the_mean_size": 1.8, "mean_absolute_difference_in_changes_between_members_as_percent_of_their_mean_size": null}, "DD-PBE0 against r²SCAN": {"on_each_member's_sign": {"agree": 5, "disagree": 0}, "on_each_pair's_order": {"agree": 0, "disagree": 0, "too_close_to_tell": 10}, "mean_difference": 0.038, "mean_absolute_difference_as_percent_of_the_mean_size": 2.9, "mean_absolute_difference_in_changes_between_members_as_percent_of_their_mean_size": null}, "HISS against r²SCAN": {"on_each_member's_sign": {"agree": 5, "disagree": 0}, "on_each_pair's_order": {"agree": 0, "disagree": 0, "too_close_to_tell": 10}, "mean_difference": 0.104, "mean_absolute_difference_as_percent_of_the_mean_size": 8.0, "mean_absolute_difference_in_changes_between_members_as_percent_of_their_mean_size": null}, "HSE06, relaxed against r²SCAN": {"on_each_member's_sign": {"agree": 5, "disagree": 0}, "on_each_pair's_order": {"agree": 0, "disagree": 0, "too_close_to_tell": 10}, "mean_difference": 0.024, "mean_absolute_difference_as_percent_of_the_mean_size": 1.8, "mean_absolute_difference_in_changes_between_members_as_percent_of_their_mean_size": null}}}, {"quantity": "the mean over sites of log10 of the rate per second of the lowest hop found at charge −1 (Cl moves to another place), at 400 °C", "methods_and_checks": ["Plane-wave PAW DFT in our DFT code, in periodic amorphous cells of about 72 metal atoms that a learned potential quenched and r²SCAN relaxed. r²SCAN found the structures, and the hybrids are single points there. DD-PBE0 has 1/ε∞ of exact exchange, and HISS is a double range-separated hybrid. Each site is an O that was chosen at random, apart from its cell's others. \"HSE06, relaxed\" is no single point, but has each structure converged again in HSE06. At each charge DFT relaxed starting structures about the site. Where a first round of those gave a form of the wanted sort, with an even number of electrons, a learned potential proposed more. The lowest form of that sort was taken, which needn't be the lowest in the cell. Where hops were searched, it then settled, step by step, into any lower minimum that it reaches with its charge kept, either over less than 0.2 eV or, if that minimum is no hop away, by a way no higher than its lowest hop. The film wasn't annealed about it. Only the ion Cl⁻ was searched, between the film's atoms or in the place of an O that it pushes out. The first starts lay within about 3.5 Å of the chosen O, and were followed wherever they relaxed to. A hop moves the defect by over 1.5 Å, or changes which anions are bonded to each other. It keeps its charge all the way, and in r²SCAN has a barrier back of at least 0.15 eV. Ways on which the charge leaves for a band weren't aimed at, and don't count. A move of under 2.5 Å counts only if the ion both loses a metal and gains one. Changing places with an O was hardly searched. A hop may only cross the void that it's in, and leaving that can take several times as much, so the lowest doesn't show how mobile it is. A hop's barrier is r²SCAN's highest saddle over the start, with no zero-point energy or correction for images. Where it has several, those within 0.1 eV of that one were tested too, and some lower ones, as where its prefactor is large. Its rate adds the waiting time over any of them that lengthens the wait by a quarter or more in some method. An untested one may still be the slowest. A rate is along that one way, and counts no time in any minimum but the start. A hop's end may fall further. A single hop may be undone, so these aren't the activation energies of diffusion. A hop is a site's lowest of its sort in r²SCAN, even where the defect would sooner ionise. A site has no value where none of that sort was converged, and may have none where its search suggests a lower one, so those that have one needn't be typical. Nor has it one in a method in which the hop is shallow, with a filled level at its start or a counted saddle over the conduction edge or within 0.3 eV of it. Of a site's hops that end with the same sort of bonds among anions, only the lowest counts, and none does where a lower way was left unjoined. Rates are from harmonic transition-state theory with quantum modes and no thermal expansion, times Skodje and Truhlar's tunnelling factor for a parabolic barrier. A prefactor is one saddle's rate divided by exp(−barrier/kT), so it includes the zero-point energy, which the barrier leaves out. Every method's rate has r²SCAN's prefactor, in which any other mode within 15 cm⁻¹ of zero counts as 15. Two sites that lead to one form and hop count once. The methods share their sites, so they can agree on a difference that is only the sites' scatter. At 14 sites of seven such defects in two compositions, r²SCAN's search was repeated with about twice the starts and paths. Two, of F and Cl in an O's place, found lower starts and hadn't ended. Of the others' 14 lowest barriers, eight stayed within 0.05 eV, and six fell, by 3 to 23%, so a lower hop is often missed. Converged again in cells four times as large, in r²SCAN at the lower cutoff, 13 barriers moved by 0.06 eV (root mean square; 4% of their mean), and one of them by about 20%. Another, which moves 26 atoms, didn't converge there. At the same structures, 94 r²SCAN barriers, none of them O₂'s, differed in VASP by 0.05 eV (root mean square; 4% of their mean), and the oxide ion's by 9%. Against the RPA at the same structures, 131 barriers of F, Cl, N₂ and the oxide ion differed by 8% in r²SCAN, 4% in HSE06, 5% in DD-PBE0 and 14% in HISS (root mean squares, over their mean of 1.3 eV). These defects' prefactors weren't tested, and nor was the harmonic approximation. We know of no measured barrier or rate that is surely this defect's, so these values are unchecked."], "members": [{"member": "In:Ga:Zn = 1:0:1, cooled at 10 K/ps", "note": "Over 5 of 7 sites, with a standard error of about 1.50. Those that have it needn't be typical.", "r²SCAN": 3.8, "HSE06": 3.4, "DD-PBE0": 3.3, "HISS": 2.9, "HSE06, relaxed": 3.3}, {"member": "In:Ga:Zn = 2:1:2, cooled at 10 K/ps", "note": "Over 6 of 7 sites, with a standard error of about 1.37.", "r²SCAN": 3.1, "HSE06": 3.0, "DD-PBE0": 3.0, "HISS": 2.3, "HSE06, relaxed": 3.0}, {"member": "In:Ga:Zn = 1:1:1, cooled at 10 K/ps", "note": "Over 14 of 16 sites, with a standard error of about 1.42.", "r²SCAN": 3.7, "HSE06": 3.6, "DD-PBE0": 3.6, "HISS": 3.2, "HSE06, relaxed": 3.6}, {"member": "In:Ga:Zn = 1:2:1, cooled at 10 K/ps", "note": "Over 8 of 8 sites, with a standard error of about 2.20.", "r²SCAN": 4.5, "HSE06": 4.4, "DD-PBE0": 4.4, "HISS": 4.1, "HSE06, relaxed": 4.4}, {"member": "In:Ga:Zn = 1:4:1, cooled at 10 K/ps", "note": "Over 6 of 8 sites, with a standard error of about 1.90. Those that have it needn't be typical.", "r²SCAN": 3.1, "HSE06": 2.5, "DD-PBE0": 2.2, "HISS": 1.1, "HSE06, relaxed": 2.6}], "agreement": {"margin": 3.11, "all methods": {"on_each_member's_sign": {"agree": 2, "disagree": 0, "too_close_to_tell": 3}, "on_each_pair's_order": {"agree": 0, "disagree": 0, "too_close_to_tell": 10}}, "HSE06 against r²SCAN": {"on_each_member's_sign": {"agree": 3, "disagree": 0, "too_close_to_tell": 2}, "on_each_pair's_order": {"agree": 0, "disagree": 0, "too_close_to_tell": 10}, "mean_difference": -0.26, "mean_absolute_difference_as_percent_of_the_mean_size": 7.1, "mean_absolute_difference_in_changes_between_members_as_percent_of_their_mean_size": null}, "DD-PBE0 against r²SCAN": {"on_each_member's_sign": {"agree": 3, "disagree": 0, "too_close_to_tell": 2}, "on_each_pair's_order": {"agree": 0, "disagree": 0, "too_close_to_tell": 10}, "mean_difference": -0.34, "mean_absolute_difference_as_percent_of_the_mean_size": 9.3, "mean_absolute_difference_in_changes_between_members_as_percent_of_their_mean_size": null}, "HISS against r²SCAN": {"on_each_member's_sign": {"agree": 2, "disagree": 0, "too_close_to_tell": 3}, "on_each_pair's_order": {"agree": 0, "disagree": 0, "too_close_to_tell": 10}, "mean_difference": -0.92, "mean_absolute_difference_as_percent_of_the_mean_size": 25.3, "mean_absolute_difference_in_changes_between_members_as_percent_of_their_mean_size": null}, "HSE06, relaxed against r²SCAN": {"on_each_member's_sign": {"agree": 3, "disagree": 0, "too_close_to_tell": 2}, "on_each_pair's_order": {"agree": 0, "disagree": 0, "too_close_to_tell": 10}, "mean_difference": -0.26, "mean_absolute_difference_as_percent_of_the_mean_size": 7.1, "mean_absolute_difference_in_changes_between_members_as_percent_of_their_mean_size": null}}}, {"quantity": "the mean over sites of the formation energy at charge −1, in eV", "methods_and_checks": ["Plane-wave PAW DFT in our DFT code, in periodic amorphous cells of about 72 metal atoms that a learned potential quenched and r²SCAN relaxed. r²SCAN found the structures, and the hybrids are single points there. DD-PBE0 has 1/ε∞ of exact exchange, and HISS is a double range-separated hybrid. Each site is an O that was chosen at random, apart from its cell's others. \"HSE06, relaxed\" is no single point, but has each structure converged again in HSE06. At each charge DFT relaxed starting structures about the site. Where a first round of those gave a form of the wanted sort, with an even number of electrons, a learned potential proposed more. The lowest form of that sort was taken, which needn't be the lowest in the cell. Where hops were searched, it then settled, step by step, into any lower minimum that it reaches with its charge kept, either over less than 0.2 eV or, if that minimum is no hop away, by a way no higher than its lowest hop. The film wasn't annealed about it. Only the ion Cl⁻ was searched, between the film's atoms or in the place of an O that it pushes out. The first starts lay within about 3.5 Å of the chosen O, and were followed wherever they relaxed to. A formation energy has the Fermi level at the same method's conduction edge, counts Cl from ½Cl₂ at rest, and has Kumagai and Oba's correction for a charge's images. A site that has no such form, as one that traps nothing, has no value. Two sites that lead to one form count once. The methods share their sites, so they can agree on a difference that is only the sites' scatter. At 30 sites of ten such defects in three compositions, r²SCAN's search was repeated with up to twice the starts and other random shakes. Of their 55 forms, 51 kept their energy within 0.05 eV. The other four differed by 0.3 to 0.5 eV (20 to 35% of r²SCAN's mean gap), two each way, so a search can miss a lower form. In cells four times as large, relaxed again in r²SCAN at the lower cutoff and with no new search, 55 formation energies moved by 0.13 eV, and 39 levels by 0.12 (root mean squares; both about 9% of that gap). Those of charged added O, of two holes and of two trapped electrons moved by up to 0.5. At the same structures, 16 r²SCAN levels differed in VASP by 0.04 eV, and 47 formation energies by 0.08 (root mean squares; 3 and 6% of that gap). No energy or level of this defect in an amorphous film was compared with a measurement, so those and their trends with composition are unchecked. In crystals, the enthalpies of making ZnCl₂, GaCl₃ and InCl₃ from their metals' oxides and Cl₂, with O₂ given off, were compared with measured ones, at 298 K and with r²SCAN's harmonic modes. HSE06's were 0.06 eV off for each Cl (a root mean square; 25% of these small enthalpies), within our bar of 0.2 eV, r²SCAN's 28%, DD-PBE0's 24% and HISS's 9%. HSE06's changes between metals were off by 12% of the measured changes, within our bar of 50%. None has dispersion, which would lower these open crystals, so errors may cancel there. HSE06's gap of amorphous InGaZnO₄ is 21% under measured ones, and DD-PBE0's and HISS's are 8 to 9% over."], "members": [{"member": "In:Ga:Zn = 1:0:1, cooled at 10 K/ps", "note": "Over 7 of 7 sites, with a standard error of about 0.11. Hops were searched at 7 sites, which lets a form settle lower.", "r²SCAN": -0.61, "HSE06": -0.44, "DD-PBE0": -0.75, "HISS": -1.0, "HSE06, relaxed": -0.48}, {"member": "In:Ga:Zn = 2:1:2, cooled at 10 K/ps", "note": "Over 7 of 7 sites, with a standard error of about 0.20. Hops were searched at 6 sites, which lets a form settle lower.", "r²SCAN": -0.83, "HSE06": -0.71, "DD-PBE0": -1.11, "HISS": -1.31, "HSE06, relaxed": -0.75}, {"member": "In:Ga:Zn = 1:1:1, cooled at 10 K/ps", "note": "Over 15 of 16 sites, with a standard error of about 0.12. Hops were searched at 16 sites, which lets a form settle lower.", "r²SCAN": -0.85, "HSE06": -0.71, "DD-PBE0": -1.16, "HISS": -1.25, "HSE06, relaxed": -0.74}, {"member": "In:Ga:Zn = 1:2:1, cooled at 10 K/ps", "note": "Over 8 of 8 sites, with a standard error of about 0.21. Hops were searched at 7 sites, which lets a form settle lower.", "r²SCAN": -1.1, "HSE06": -0.96, "DD-PBE0": -1.46, "HISS": -1.43, "HSE06, relaxed": -1.01}, {"member": "In:Ga:Zn = 1:4:1, cooled at 10 K/ps", "note": "Over 8 of 8 sites, with a standard error of about 0.20. Hops were searched at 8 sites, which lets a form settle lower.", "r²SCAN": -1.0, "HSE06": -0.92, "DD-PBE0": -1.49, "HISS": -1.54, "HSE06, relaxed": -0.95}], "agreement": {"margin": 0.29, "all methods": {"on_each_member's_sign": {"agree": 5, "disagree": 0}, "on_each_pair's_order": {"agree": 2, "disagree": 0, "too_close_to_tell": 8}}, "HSE06 against r²SCAN": {"on_each_member's_sign": {"agree": 5, "disagree": 0}, "on_each_pair's_order": {"agree": 2, "disagree": 0, "too_close_to_tell": 8}, "mean_difference": 0.13, "mean_absolute_difference_as_percent_of_the_mean_size": 14.8, "mean_absolute_difference_in_changes_between_members_as_percent_of_their_mean_size": null}, "DD-PBE0 against r²SCAN": {"on_each_member's_sign": {"agree": 5, "disagree": 0}, "on_each_pair's_order": {"agree": 2, "disagree": 0, "too_close_to_tell": 8}, "mean_difference": -0.316, "mean_absolute_difference_as_percent_of_the_mean_size": 36.0, "mean_absolute_difference_in_changes_between_members_as_percent_of_their_mean_size": null}, "HISS against r²SCAN": {"on_each_member's_sign": {"agree": 5, "disagree": 0}, "on_each_pair's_order": {"agree": 2, "disagree": 0, "too_close_to_tell": 8}, "mean_difference": -0.428, "mean_absolute_difference_as_percent_of_the_mean_size": 48.7, "mean_absolute_difference_in_changes_between_members_as_percent_of_their_mean_size": null}, "HSE06, relaxed against r²SCAN": {"on_each_member's_sign": {"agree": 5, "disagree": 0}, "on_each_pair's_order": {"agree": 2, "disagree": 0, "too_close_to_tell": 8}, "mean_difference": 0.092, "mean_absolute_difference_as_percent_of_the_mean_size": 10.5, "mean_absolute_difference_in_changes_between_members_as_percent_of_their_mean_size": null}}}]}